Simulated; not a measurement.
{"formula": "KZn4(BO3)3", "space_group": "P2/c", "property": "relaxed structure and ground state", "method": {"name": "BLYP", "program": "dft", "in_general": "The crystal is relaxed with density functional theory in a plane-wave PAW code, using BLYP, a GGA functional, with spin. DFT starts from a learned potential's guess (PET-MAD or PET-OMat) where that lies near the starting structure, and from the starting structure too where the guess goes far. A few collinear magnetic orders are tried wherever a moment survives, and the relaxation keeps the starting symmetry unless such an order lowers it. All this is at 0 K, for perfectly ordered crystals, without zero-point energy, spin–orbit coupling, a Hubbard U or long-range dispersion forces."}, "structure": {"cell": {"a": 7.102, "b": 5.087, "c": 12.969, "beta": 94.7}, "sites": [["K", "2e", 0, 0.1736, 0.25], ["Zn", "4g", 0.2105, 0.3396, 0.558], ["Zn", "4g", 0.4907, 0.148, 0.1241], ["B", "2f", 0.5, 0.6516, 0.25], ["B", "4g", 0.1859, 0.1465, 0.9526], ["O", "2f", 0.5, 0.377, 0.25], ["O", "4g", 0.0305, 0.2336, 0.8952], ["O", "4g", 0.2617, 0.1059, 0.4342], ["O", "4g", 0.2765, 0.293, 0.0336], ["O", "4g", 0.4113, 0.2119, 0.6673]], "relaxed_in": "BLYP", "starting_structure": "a measured one from the Crystallography Open Database", "before_relaxation": {"space_group": "P2/c", "cell": {"a": 6.882, "b": 4.994, "c": 12.575, "beta": 92.95}, "sites": [["K", "2e", 0, 0.2044, 0.25], ["Zn", "4g", 0.2083, 0.3351, 0.5602], ["Zn", "4g", 0.4894, 0.1532, 0.1239], ["B", "2f", 0.5, 0.6592, 0.25], ["B", "4g", 0.1901, 0.1554, 0.9513], ["O", "2f", 0.5, 0.3815, 0.25], ["O", "4g", 0.0417, 0.2567, 0.8897], ["O", "4g", 0.2575, 0.1056, 0.4347], ["O", "4g", 0.2755, 0.2961, 0.035], ["O", "4g", 0.4067, 0.204, 0.668]]}}, "values": {"volume_Å3_per_atom": 13.74, "density_g_per_cm3": 3.39, "formation_energy_eV_per_atom": -2.07, "band_gap_eV": 2.79, "least_direct_gap_eV": 2.84, "magnetic_order": "none"}, "measured": ["Measured at an unlisted temperature: a = 6.882 Å, b = 4.994 Å, c = 12.575 Å and β = 92.95° (Chen et al., Solid State Sciences, 2004; COD 1510922). The relaxed volume is 8.2% larger. In the measured cell, the relaxed fractional coordinates put every atom within 0.16 Å of its measured place."], "notes_on_the_results": {"notes": ["Relaxed KZn₄(BO₃)₃: space group P2/c, 34 atoms in the primitive cell, 13.74 Å³ per atom, 3.39 g/cm³", "Neighbours: K has 12 O (4 at 2.80 to 2.92 and 8 at 3.55 to 3.75 Å) [2 more O at 4.47 Å]. Zn1 and Zn2 have 4 O at 1.94 to 2.05 Å [ZnO₄ tetrahedron, angles 102 to 123°]. B1 and B2 have 3 O at 1.36 to 1.42 Å. O1, O4 and O5 have 1 B at 1.39 to 1.40 Å and 2 Zn at 1.96 to 2.03 Å. O2 has 1 B at 1.36 Å, 1 Zn at 1.94 Å (B–O–Zn 128°) and 2 K at 2.80 and 3.55 Å. O3 has 1 B at 1.42 Å, 2 Zn at 1.98 and 2.05 Å and 1 K at 2.92 Å. The shortest Zn–Zn distance is 3.25 Å, K–B 3.28 Å and K–Zn 3.85 Å.", "Formation energy: −2.070 eV per atom, from bcc K (space group Im-3m), hcp Zn (space group P6_3/mmc), α-rhombohedral B (space group R-3m) and O₂ molecules.", "Magnetism: no moments survive from a start with parallel spins.", "Band gap (BLYP): 2.79 eV, indirect, from the zone-boundary point k = (0.5, 0.5, 0) to Γ. The least direct gap is 2.84 eV, at Γ. Here k is in the reciprocal axes of the conventional cell."]}, "run_times": {"this_calculation": ["The learned potential PET-MAD, first guess at the structure, which DFT may not use (34 atoms): 19 s on 4 vCPUs (Intel Xeon).", "BLYP single point (34 atoms, 24 k-points, spin-polarised): 19 s on 4 vCPUs (AMD EPYC).", "BLYP single point (34 atoms, 80 k-points): 6 s on 16 vCPUs (AMD EPYC).", "BLYP relaxation (34 atoms, 24 k-points, 7 steps): 8 s on 16 vCPUs (AMD EPYC).", "BLYP single point with band energies, 3 runs (34 atoms, 24 k-points): from 5 s (bands at 15 k-points) to 8 s (bands at 56 k-points) on 16 vCPUs (AMD EPYC), summing to 20 s.", "Together these used 12 vCPU-minutes."]}}